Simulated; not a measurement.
{"formula": "KLi2Bi3S6", "space_group": "C2/m", "property": "Bader charges", "method": {"name": "r²SCAN, with Bader's analysis of the density", "program": "our DFT code", "known_error": "In our tests on over 100 crystals, our DFT code's and VASP's mean charges of an element differed by 0.01 e in the median, and by about 0.3 e at most, in perchlorates, where our DFT code's match a calculation with all the electrons."}, "notes": ["Sites are numbered by element in the order of the structure's list, and are given only where an element's atoms differ by 0.05 e or more.", "A Bader charge is not an oxidation state: in a salt it's usually smaller, and in an alloy it also counts how the atoms share the space.", "Our own script averages the atoms' charges, and gives any maximum of the density on a bond between two like atoms of a non-metal or metalloid to those atoms.", "The values leave out spin–orbit coupling.", "The remaining notes are on the crystal's structure and ground state.", "Without spin–orbit coupling, the gap in r²SCAN of a compound of Pb, Bi or Po can be far wider than the real one, as it is in PbTe and Bi₂Te₃.", "With spin–orbit coupling a gap in r²SCAN is usually too narrow, so it needn't be nearer the real one than the gap without."], "structure": {"cell": {"a": 17.369, "b": 4.048, "c": 8.467, "beta": 102.37}, "sites": [["K", "2a", 0, 0, 0], ["Li", "4i", 0.3362, 0, 0.712], ["Bi", "2c", 0, 0, 0.5], ["Bi", "4i", 0.3325, 0, 0.1711], ["S", "4i", 0.1697, 0, 0.6124], ["S", "4i", 0.178, 0, 0.102], ["S", "4i", 0.4844, 0, 0.7198]], "relaxed_in": "r²SCAN", "starting_structure": "a calculated one from the Alexandria database"}, "values": {"mean_charges_e": {"K": 0.79, "Li": 0.91, "Bi": 1.35, "S": -1.11}, "charges_of_unlike_sites_e": {"Bi1": 1.39, "Bi2": 1.34, "S1": -1.01, "S2": -1.16, "S3": -1.17}, "mean_basin_volumes_Å3": {"K": 19.0, "Li": 4.4, "Bi": 22.6, "S": 32.5}}, "ground_state": {"method": "r²SCAN", "program": "our DFT code", "energy_above_hull_meV_per_atom": 28, "magnetic_order": "none"}, "run_times": {"this_property": ["Our DFT code, r²SCAN single point with Bader charges (12 atoms, 162 k-points): 36 s on 4 vCPUs (Intel Xeon)."]}}